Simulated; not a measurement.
{"formula": "SrLa2WO7", "space_group": "P2_1/c", "property": "dielectric response", "method": {"name": "r²SCAN perturbation theory, at 0 K", "program": "dft", "known_error": "In our tests against measurements, in r²SCAN, electronic permittivities under 5, in transition metals' compounds, were typically 10% off (4 crystals), and static ones from 20 to 40 were 16% off (20, mostly measured at room temperature)."}, "notes": ["The indices and the reflectance, at normal incidence, hold well below the gap and above the vibrations, and the polarisability is by Clausius and Mossotti's relation. A single permittivity is a mean over directions, and the single index and the reflectance follow from the mean electronic permittivity. The principal indices are listed lowest first, and the birefringence is their spread.", "Tensors have x along a and y in the plane of a and b, and a Born tensor is that of the atom at its site's listed position, with a row for each direction of the field. An element's sites are numbered in the structure's order.", "The listed frequencies are harmonic, at Γ and transverse, with each degenerate set given once. Stability away from Γ wasn't calculated.", "The values leave out spin–orbit coupling.", "The remaining notes are on the crystal's structure and ground state.", "In a wide-gap oxide of Ti, V, Nb, Ta, Mo or W, the gap in r²SCAN is typically 0 to 15% below the measured edge of absorption, by our tests."], "values": {"static_permittivity": 25.6, "electronic_permittivity": 4.46, "ionic_permittivity": 21.1, "refractive_index": 2.11, "principal_refractive_indices": [2.1, 2.102, 2.137], "birefringence": 0.037, "reflectance_below_the_gap": 0.128, "electronic_polarisability_Å3_per_formula_unit": 20.0, "static_permittivity_tensor": [[23.3, 0, -2.6], [0, 29.0, 0], [-2.6, 0, 24.5]], "electronic_permittivity_tensor": [[4.5, 0, -0.08], [0, 4.42, 0], [-0.08, 0, 4.48]], "born_charges_e": [{"site": "Sr", "mean": 2.68, "tensor": [[2.77, 0.18, -0.2], [0.12, 2.77, 0.22], [0.06, 0.22, 2.51]]}, {"site": "La1", "mean": 4.5, "tensor": [[4.6, 0.01, 0.25], [0.11, 3.83, 0.12], [0.05, -0.35, 5.08]]}, {"site": "La2", "mean": 4.08, "tensor": [[3.68, -0.52, -0.13], [-0.42, 4.52, 0.16], [-0.46, 0.25, 4.05]]}, {"site": "W", "mean": 6.92, "tensor": [[7.18, -0.05, -0.36], [0.11, 6.81, 0.01], [0.08, 0.1, 6.77]]}, {"site": "O1", "mean": -2.6, "tensor": [[-4.64, -0.1, 0], [0.15, -1.53, -0.02], [-0.24, -0.03, -1.61]]}, {"site": "O2", "mean": -2.58, "tensor": [[-1.9, 0.01, 0.16], [-0.04, -2.5, 0.56], [0.25, 0.77, -3.32]]}, {"site": "O3", "mean": -2.44, "tensor": [[-1.73, -0.15, 0.2], [-0.25, -3.29, 0.91], [0.28, 0.93, -2.32]]}, {"site": "O4", "mean": -2.74, "tensor": [[-1.98, -0.04, 0.21], [0.02, -3.36, 1.18], [0.11, 1.14, -2.89]]}, {"site": "O5", "mean": -2.51, "tensor": [[-1.87, 0.08, 0.08], [0.07, -2.33, -1.5], [-0.04, -1.2, -3.33]]}, {"site": "O6", "mean": -2.55, "tensor": [[-3.62, -0.18, -0.45], [0.01, -1.91, 0.3], [-0.29, 0.23, -2.12]]}, {"site": "O7", "mean": -2.76, "tensor": [[-2.48, 0.18, 0.23], [0.14, -3.0, -0.18], [0.21, -0.13, -2.8]]}], "infrared_active_frequencies_cm-1": [60, 64, 85, 86, 98, 101, 103, 106, 109, 116, 124, 126, 130, 133, 146, 150, 158, 170, 170, 172, 179, 188, 203, 211, 212, 229, 243, 262, 265, 283, 287, 289, 304, 309, 311, 324, 328, 337, 348, 351, 355, 379, 398, 407, 422, 433, 435, 453, 462, 470, 493, 518, 523, 544, 550, 553, 576, 597, 606, 667, 678, 785, 794], "permittivity_that_each_adds": [0.8, 1.16, 0.49, 0.06, 0.0, 0.56, 0.03, 0.1, 0.94, 0.06, 0.11, 0.19, 1.39, 2.62, 0.33, 0.8, 0.0, 0.43, 0.22, 1.75, 0.28, 0.05, 0.31, 0.01, 0.02, 0.0, 0.24, 0.05, 0.02, 0.31, 0.02, 1.49, 0.22, 2.14, 0.74, 1.14, 0.11, 0.25, 0.01, 0.11, 0.22, 0.1, 0.0, 0.07, 0.02, 0.06, 0.06, 0.0, 0.0, 0.0, 0.15, 0.08, 0.0, 0.01, 0.26, 0.27, 0.0, 0.01, 0.15, 0.01, 0.06, 0.01, 0.0], "other_optical_frequencies_cm-1": [54, 65, 68, 77, 87, 98, 103, 106, 113, 117, 118, 122, 128, 131, 136, 139, 140, 141, 153, 158, 170, 175, 182, 195, 198, 205, 207, 216, 235, 245, 250, 251, 273, 274, 284, 292, 302, 320, 324, 333, 350, 356, 373, 374, 409, 418, 423, 428, 433, 449, 449, 482, 492, 494, 510, 512, 541, 548, 560, 561, 597, 620, 635, 701, 788, 790], "highest_polar_longitudinal_frequency_cm-1": 795}, "structure": {"cell": {"a": 8.849, "b": 5.786, "c": 12.675, "beta": 105.13}, "sites": [["Sr", "4e", 0.011, 0.0142, 0.365], ["La", "4e", 0.2991, 0.515, 0.4173], ["La", "4e", 0.4297, 0.014, 0.6306], ["W", "4e", 0.212, 0.0382, 0.1646], ["O", "4e", 0.0009, 0.5538, 0.3353], ["O", "4e", 0.1809, 0.2441, 0.0359], ["O", "4e", 0.1941, 0.7266, 0.5748], ["O", "4e", 0.2412, 0.1584, 0.7412], ["O", "4e", 0.259, 0.6139, 0.8022], ["O", "4e", 0.4359, 0.0533, 0.178], ["O", "4e", 0.4951, 0.2411, 0.4896]], "relaxed_in": "r²SCAN", "starting_structure": "a calculated one from the Materials Project"}, "ground_state": {"method": "r²SCAN", "program": "dft", "energy_above_hull_meV_per_atom": 0, "magnetic_order": "none"}, "notes_on_the_results": {"notes": ["Of the 21.1 that the ions add to the mean permittivity, 2.62 comes from the vibration at 133 cm⁻¹ (kinetic energy 45% La, 26% O and 20% W), 2.14 from that at 309 cm⁻¹ (76% O and 18% W) and 1.75 from that at 172 cm⁻¹ (45% Sr, 26% La, 17% O and 11% W). The lowest vibration that adds 0.1 or more is at 60 cm⁻¹ (39% La, 31% Sr and 21% W), and adds 0.80. The polar vibrations' mean frequency, weighted by what each adds and taken over inverse squares, is 132 cm⁻¹.", "The lowest optical vibration's kinetic energy is 35% Sr, 34% W, 18% La and 12% O, and the highest one's 99% O.", "The structure's symmetry forbids piezoelectricity."]}, "run_times": {"this_property": ["r²SCAN DFPT Γ-point phonons, permittivity and Born charges with their ground state (44 atoms, 18 k-points, further k-points of its own for the field's response): 2.7 min on 16 vCPUs (AMD EPYC)."]}}